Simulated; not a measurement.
{"formula": "TbP", "space_group": "Fm-3m", "property": "Bader charges", "method": {"name": "r²SCAN, with Bader's analysis of the density", "program": "our DFT code", "known_error": "In our tests on ten compounds of lanthanides with 4f in the core, our DFT code's charge on the lanthanide was 0.03 to 0.08 e higher than VASP's, and no other element's differed by more."}, "notes": ["A Bader charge is not an oxidation state: in a salt it's usually smaller, and in an alloy it also counts how the atoms share the space.", "Our own script averages the atoms' charges, and gives any maximum of the density on a bond between two like atoms of a non-metal or metalloid to those atoms.", "Electrons between the atoms, as in an electride, count as an atom's unless the density has a maximum there.", "The remaining notes are on the crystal's structure and ground state.", "Tb is calculated as trivalent, with its 4f electrons held in the core, so their moment and levels are left out. Its PAW file is pslibrary's, regenerated with an added f projector that was set by agreement with VASP."], "values": {"mean_charges_e": {"Tb": 1.76, "P": -1.76}, "mean_basin_volumes_Å3": {"Tb": 16.7, "P": 29.5}}, "structure": {"cell": {"a": 5.698}, "sites": [["Tb", "4a", 0, 0, 0], ["P", "4b", 0.5, 0.5, 0.5]], "relaxed_in": "r²SCAN", "starting_structure": "a measured one from the Crystallography Open Database"}, "ground_state": {"method": "r²SCAN", "program": "our DFT code", "energy_above_hull_meV_per_atom": 0, "magnetic_order_without_4f_moments": "none"}, "run_times": {"this_property": ["Our DFT code, r²SCAN single point with Bader charges (2 atoms, 17×17×17 k-mesh): 2 s on 4 vCPUs (AMD EPYC)."]}}